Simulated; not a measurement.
{"formula": "La4Mg", "space_group": "I4/m", "property": "Bader charges", "method": {"name": "r²SCAN, with Bader's analysis of the density", "program": "our DFT code", "known_error": "In our tests on over 100 crystals, our DFT code's and VASP's mean charges of an element differed by 0.01 e in the median, and by about 0.3 e at most, in perchlorates, where our DFT code's match a calculation with all the electrons."}, "notes": ["A Bader charge is not an oxidation state: in a salt it's usually smaller, and in an alloy it also counts how the atoms share the space.", "Our own script averages the atoms' charges, and gives any maximum of the density on a bond between two like atoms of a non-metal or metalloid to those atoms.", "Electrons between the atoms, as in an electride, count as an atom's unless the density has a maximum there."], "caution": "The crystal's structure or ground state is in some doubt; see the notes after the results.", "values": {"mean_charges_e": {"La": 0.12, "Mg": -0.47}, "mean_basin_volumes_Å3": {"La": 35.4, "Mg": 29.4}}, "structure": {"cell": {"a": 8.193, "c": 5.09}, "sites": [["La", "8h", 0.1963, 0.3874, 0], ["Mg", "2a", 0, 0, 0]], "relaxed_in": "r²SCAN", "starting_structure": "a calculated one from the Alexandria database"}, "ground_state": {"method": "r²SCAN", "program": "our DFT code", "energy_above_hull_meV_per_atom": 38, "magnetic_order": "none"}, "notes_on_the_results": {"notes": ["The remaining notes are on the crystal's structure and ground state.", "The crystal lies 38 meV per atom above another structure of this formula, one from the Materials Project in space group I4/mmm."]}, "run_times": {"this_property": ["Our DFT code, r²SCAN single point with Bader charges (5 atoms, 500 k-points): 17 s on 4 vCPUs (Intel Xeon)."]}}